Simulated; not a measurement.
{"formula": "CaLaRh2In4", "space_group": "Amm2", "property": "plasma frequency and Fermi velocity", "method": {"name": "r²SCAN", "program": "The DFT code and BoltzTraP2 26.3.1", "known_error": "In our tests on 28 metals, its plasma frequencies missed the measured ones by 13% in the median and were mostly too high, most of all in the magnets Fe and FeSn, at 1.7 and 2.6 times the measured."}, "notes": ["BoltzTraP2 interpolated the bands from 1400 irreducible k-points. The sums over the Fermi surface are at 300 K, without spin–orbit coupling. The plasma frequency is Drude's, unscreened. All electrons are taken to have one mean free path λ, which isn't calculated. Correlations that make electrons heavier are left out."], "values": {"plasma_frequency_eV": 3.79, "rms_fermi_velocity_1e5_m_per_s": 5.54, "resistivity_times_mean_free_path_1e-16_ohm_m2": 19.7, "lowest_plasma_frequency_eV": 3.45, "highest_plasma_frequency_eV": 4.18, "resistivity_times_mean_free_path_along_best_axis_1e-16_ohm_m2": 15.8, "resistivity_times_mean_free_path_along_worst_axis_1e-16_ohm_m2": 24.6}, "structure": {"cell": {"a": 7.991, "b": 4.47, "c": 10.167}, "sites": [["Ca", "2a", 0, 0, 0], ["La", "2b", 0.5, 0, 0.1225], ["Rh", "2a", 0, 0, 0.2773], ["Rh", "2b", 0.5, 0, 0.858], ["In", "4c", 0.1935, 0, 0.7147], ["In", "4c", 0.2956, 0, 0.4136]], "relaxed_in": "r²SCAN", "starting_structure": "a calculated one from the Open Quantum Materials Database"}, "ground_state": {"method": "r²SCAN", "program": "dft", "energy_above_hull_meV_per_atom": 0, "magnetic_order": "none"}, "notes_on_the_results": {"notes": ["The plasma frequency is 4.18 eV along b, 3.71 along a and 3.45 along c, with a root mean square of 3.79. On their own k-mesh, these sums have 0.41 states per eV and atom at the Fermi level.", "The resistivity times λ is 15.8 × 10⁻¹⁶ Ω m² along b, 20.8 along a and 24.6 along c, with a harmonic mean of 19.7."]}, "run_times": {"this_property": ["r²SCAN single point with band energies (8 atoms, 240 k-points, bands at 90 k-points): 57 s on 4 vCPUs (AMD EPYC).", "r²SCAN single point with band energies, 6 runs (8 atoms, 240 k-points): from 22 s (bands at 228 k-points) to 53 s (bands at 1,400 k-points) on 16 vCPUs, summing to 3.4 min.", "BoltzTraP2, band interpolation and Boltzmann transport, 4 runs (8 atoms, 5 bands): from 4 s (505 irreducible k-points) to 12 s (1,400 irreducible k-points) on 4 vCPUs (AMD EPYC), summing to 26 s.", "Together these used 59 vCPU-minutes."]}}